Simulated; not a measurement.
{"formula": "Ge4Te3Se", "space_group": "R3m", "property": "point defect", "of": {"defect": "Ge vacancy", "site": ["Ge", "9b", 0.1575, 0.8425, 0.3335]}, "method": {"name": "HSE06 supercell at one k-point, with the atoms held where r²SCAN+rVV10 left them after a search in PBEsol, and corrected for its size", "program": "VASP 6.6.1, with our DFT code for the band gap and the permittivities, and pydefect 0.10.1 for the correction", "known_error": "This sort of defect wasn't checked systematically, but donors' levels deeper than 0.1 eV were 0.3 eV from measured ones on average, and anion vacancies' 0.5 eV."}, "notes": ["Charges from +2 to −2 were calculated, in a supercell of 48 atoms whose images lie 10.2 Å apart. There, at one mean-value k-point, away from Γ, VASP relaxed 19 defect structures with PBEsol, and then, with r²SCAN+rVV10, the best at each charge that the defect held. A relaxation stops, often at its first step in the second functional, once it is predicted to gain under 4 meV more in the first or 8 meV in the second, and that gain is counted. One that runs out of steps may have up to 50 meV left. The size correction (after Kumagai and Oba) uses a static permittivity of 38 to 106 by axis, from our DFT code's perturbation theory with r²SCAN. That functional gives this crystal a direct gap of only 0.35 eV, so the permittivity is a rough one, from a coarse k-mesh that avoids the points of high symmetry. Of two sites it is on the one that is lowest at a charge of −2, by 0.25 eV in PBEsol. Its other charges were started only there, and on another site its levels may differ.", "A shallow level's depth isn't the hybrid's own, since the model takes its mass and permittivity from the study in r²SCAN."], "caution": "Some of these results are doubtful; see the notes after them.", "values": {"host_band_gap_eV": 0.48, "stable_charges": [0, -1, -2], "transition_levels": [{"charges": "0/-1", "above_valence_band_eV": 0.0, "below_conduction_band_eV": 0.48, "kind": "shallow acceptor"}, {"charges": "-1/-2", "above_valence_band_eV": 0.0, "below_conduction_band_eV": 0.48, "kind": "shallow acceptor"}]}, "structure": {"cell": {"a": 8.236, "c": 10.785}, "sites": [["Ge", "3a", 0, 0, 0], ["Ge", "9b", 0.1575, 0.8425, 0.3335], ["Te", "9b", 0.1664, 0.8336, 0.802], ["Se", "3a", 0, 0, 0.4559]], "relaxed_in": "r²SCAN+rVV10", "starting_structure": "an ordered model of a disordered alloy, made by putting other elements into a structure from the Materials Project or the Crystallography Open Database and relaxing it with the learned potential PET-OMat"}, "ground_state": {"method": "r²SCAN+rVV10", "program": "our DFT code", "energy_above_hull_meV_per_atom": 47, "magnetic_order": "none"}, "notes_on_the_results": {"notes": ["VASP then ran HSE06 on two of the defect's structures and on the perfect cell, with the atoms held. Those are the states that were stable in r²SCAN or might become so, and the hybrid hasn't tested any other charge. The valence-band top is the perfect cell's highest level, moved by r²SCAN's step from its k-point to the true top, and the gap of 0.5 eV is HSE06's by our DFT code. These values leave out spin–orbit coupling, which narrows the ground state's gap by 0.06 eV.", "As the Fermi level rises through the gap, the defect's charge goes from 0 to −1, then −2. (0/−1) is shallow: no deeper state of its hole was found, and a hydrogen-like model with a calculated band mass of 0.18 free-electron masses binds it by under 0.01 eV. (−1/−2) is shallow: no deeper state of its hole was found, and a hydrogen-like model with a calculated band mass of 0.18 free-electron masses binds it by under 0.01 eV. No positive state was found to be stable in the gap.", "Counting from the valence-band top, the study from r²SCAN+rVV10's energies, in the same gap, has (0/−1) shallow, under 0.01 eV from the valence-band top by a hydrogen-like model; (−1/−2) shallow, under 0.01 eV from the valence-band top by a hydrogen-like model.", "At a charge of −2, its nearest Se (at first 2.61 Å away) moves about 0.25 Å outwards, and its 4 nearest Te (at first 2.84 to 3.15 Å away) move about 0.05 Å inwards.", "In HSE06 some of the charge is in a band at a charge of −1, so that state is left out.", "At a charge of +2 at least one starting structure didn't settle, or rearranged the whole cell, and is left out. At a charge of 0 or above, the vacancy's holes can bond the anions around it in many ways. So further starting structures brought those anions together, or moved one towards the empty site. The most promising new structures, if any, were also relaxed in r²SCAN+rVV10, and count where it finds them clearly lower. A still lower one isn't ruled out.", "These further numbers aren't settled. A state at a charge of −1 isn't counted, since some of the charge is in a band. If it is counted, then by HSE06's own states, at −1 and −2, (−1/−2) lies 0.03 eV inside the valence band. The energy of so spread a hole depends on the cell. At its one k-point, the perfect crystal's highest filled level lies 0.11 eV below the valence-band top, and the hole gains up to 0.10 eV by exchange with itself.", "The remaining notes are on the crystal's structure and ground state.", "In r²SCAN+rVV10, a gap as narrow as this crystal's is often half the real one, or less."]}, "run_times": {"this_property": ["Our DFT code, r²SCAN single point, 2 runs (8 atoms): 6 s (54 k-points) and 7 s (196 k-points) on 4 vCPUs (AMD EPYC).", "Our DFT code, r²SCAN single point with band energies, 4 runs (8 atoms, 108 k-points): from 9 s (bands at 28 k-points) to 20 s (bands at 101 k-points) on 4 vCPUs (AMD EPYC), summing to 49 s.", "Our DFT code, HSE06 single point with band energies (8 atoms, 80 k-points, bands at 3 k-points): 69 s on 16 vCPUs (AMD EPYC).", "Our DFT code, r²SCAN DFPT permittivity and Born charges with their ground state (8 atoms, 50 k-points): 2.4 min on 4 vCPUs (AMD EPYC).", "Our DFT code, r²SCAN DFPT Γ-point phonons with their ground state (8 atoms, 50 k-points): 22 s on 16 vCPUs (AMD EPYC).", "pydefect, finite-size charge corrections, 12 runs: 2 to 3 s each on 4 vCPUs, summing to 26 s.", "Its runs, timed or not, include those on the perfect crystal, and the semilocal search for the defect's structures."]}}